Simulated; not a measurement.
{"property": "adsorption energy", "adsorbate": "SiHCl3", "adsorbate_name": "trichlorosilane", "adsorbate_formula": "HCl3Si", "surface": "bare Ir(111)", "series": ["Adsorption of the chlorosilanes on bare Ir(111), changing the number of Cl", "Adsorption of SiHCl3 on the close-packed faces of bare metals, changing the metal"], "definition": "The energy of the slab with one adsorbate, less those of the relaxed clean slab and the free adsorbate, so that a negative one means binding. It has no zero-point, thermal or spin–orbit term.", "method": "Plane-wave PAW DFT, with a dipole correction and Gaussian smearing of 0.2 eV, extrapolated to none. r²SCAN+rVV10 relaxed the slabs at a cutoff of 570 eV with a shifted 2×2 mesh, and their energies are single points with a shifted 3×3 mesh. rev-vdW-DF2 and vdW-DF2 each relaxed the lowest structure and its references again, with no search of its own (so a looser form may be lower in it) and with the slab scaled to its own lattice, at 510 eV (570 for vdW-DF2). The free adsorbate is in a box, at Γ with 0.01 eV of smearing. The DFT code's cutoffs are the middle of a smooth edge, and its single points have its search for lower electronic states. The slab's runs have no spin.", "slab": "The slab was cut from the bulk crystal, with 4 atomic layers. The lowest 2 are held at the bulk's places. Its cell has 64 Ir, and one adsorbate on one side, which is 0.98 per nm².", "search": "The learned potential PET-MAD with D3 and another learned potential proposed poses from 208 starts and 48 further moves. DFT took a few steps in 10 trials, and went on to relax 5. The search was for the whole molecule, and didn't look for its reactions, whose products may lie much lower. Whichever whole structure was lowest was relaxed further, with a tolerance of 0.005 eV/Å, and 1 that then reacted was dropped, with any similar ones. Starts were put in contact, so a barrier may lie between the gas and a structure here.", "known_errors": "Against 16 measured energies of NH₃ and small organic molecules on Cu, Ag, Au and Pt, r²SCAN+rVV10 failed our check. It missed them by 0.22 eV on average (31% of their mean), always binding too strongly, and changes between like cases by 0.22 eV (42%). The other methods' errors in the energies were 11% in rev-vdW-DF2, 34% in vdW-DF2 and 55% in RPBE (4 cases). None of those adsorbates had Cl or Si. Against the RPA on its own structures, on Cu, Ru, Mo and TiN, r²SCAN+rVV10 bound molecules more strongly by 0.42 eV on average (44%, in 38 cases), and atoms and radicals by 0.45 eV (12%, in 17). rev-vdW-DF2 did so by 21% and 13%. In 70 random cases, two searches that were at least as thorough as this one differed by over 0.05 eV in five (by up to 1.2 eV, or about 50%), and in a sixth only one of them found a minimum with the molecule whole. So a lower structure is missed in a few per cent or more. In 25 cases, 1.3 to 2 times the area moved the energy by 0.02 eV on average (1%), and 0.19 at most. On ten metallic faces two more held layers moved CO's and O's energies by 0.06 eV on average (2%), and by 0.13 at most. ", "adsorption_energy_eV": {"r²SCAN+rVV10": -1.27, "rev-vdW-DF2": null, "vdW-DF2": null}, "why_null": {"rev-vdW-DF2": "It didn't keep this form in that functional. It is split into Cl2HSi (bonded to the surface's Ir) and Cl (bonded to the surface's Ir). Within the adsorbate 1 Si–Cl bond opened.", "vdW-DF2": "It didn't keep this form in that functional. It is split into Cl2HSi (bonded to the surface's Ir) and Cl (bonded to the surface's Ir). Within the adsorbate 1 Si–Cl bond opened."}, "lower_product_from_another_start": {"about": "So in r²SCAN+rVV10 the whole adsorbate is at best metastable. The barrier to this wasn't calculated and may be high, and other products may lie lower.", "binding": "It is split into Cl2Si (bonded to the surface's Ir), H (bonded to the surface's Ir) and Cl (bonded to the surface's Ir). Within the adsorbate 1 Si–H and 1 Si–Cl bonds opened."}, "log10_of_the_desorption_rate_per_s": {"about": "Only an estimate, which takes the binding energy for the barrier. Its prefactor of 1e16 per second is assumed, and could be off by two or three powers of ten. Each 0.1 eV of error in the energy is about another, and r²SCAN+rVV10 mostly binds too strongly, so the true rate is probably higher. A reaction may come first.", "150 °C": {"r²SCAN+rVV10": 1}, "300 °C": {"r²SCAN+rVV10": 5}}, "in_r²SCAN+rVV10": {"geometry": {"about": "A bond here is a distance within 0.4 Å of the sum of two covalent radii, or 0.3 Å with H.", "binding": "Its Si is bonded to 1 Ir of the surface; 3 of its Cl are each bonded to 1 Ir of the surface.", "bonds_to_the_surface": {"adsorbate Si (which had bonds to 3 Cl and 1 H) to surface Ir": {"ang": [2.3], "bond_index_ICOBI": [0.69]}, "adsorbate Cl (which had bonds to 1 Si) to surface Ir": {"ang": [2.44, 2.44, 2.44], "bond_index_ICOBI": [0.33, 0.33, 0.33]}}, "height_of_its_lowest_Si_over_the_outermost_Ir_ang": 2.34, "its_most_changed_bonds_free_and_adsorbed_ang": {"Si–Cl": [[2.03, 2.362], [2.03, 2.357], [2.03, 2.352]], "Si–H": [[1.466, 1.473]]}, "largest_move_in_the_slab_but_for_H_ang": {"Ir": 0.07}, "shortest_distance_to_its_periodic_images_ang": 7.59}, "parts_of_the_energy_eV": {"straining_the_slab": 0.18, "straining_the_adsorbate": 3.78, "joining_the_two_in_those_shapes": -5.23}, "rVV10's_term_within_the_whole_eV": -0.68, "bader_charges_e": {"net_on_the_adsorbate's_atoms": -0.05, "at_its_closest_bonds_before_and_after": {"adsorbate Si (which had bonds to 3 Cl and 1 H)": [2.97, 2.27], "adsorbate Cl (which had bonds to 1 Si)": [-0.77, -0.56], "surface Ir": [-0.07, -0.51]}}, "dipole_of_the_free_adsorbate_debye": 0.76, "work_function_clean_and_covered_eV": [5.63, 5.36], "d_band_centre_of_the_clean_site_from_the_fermi_level_eV": {"Ir": -2.32}, "vibrations": {"about": "Harmonic and unscaled. The slab is fixed but for atoms bonded to the adsorbate (unless 6.5 or more times as heavy as their partner), so some modes are partly the slab's. The zero-point change is with all of it fixed. The adsorbed list has only modes with over 12% of their kinetic energy on the adsorbate. Modes against the surface are rough, and those under 100 cm⁻¹ aren't listed.", "free_per_cm": [2303, 805, 803, 595, 593, 489, 250, 173, 173], "adsorbed_per_cm": [2230, 820, 818, 382, 259, 257, 239, 182, 172, 170, 146, 144, 124], "change_of_zero_point_energy_on_adsorption_eV": -0.02}, "other_relaxed_structures": [{"binding": "No atom of it is within bonding distance of the surface, and it has no ordinary hydrogen bond.", "energy_from_the_same_zero_eV": -0.61}], "structure": {"about": "In Å, from the slab's nearest atom, with z along the outward normal.", "cell_ang": [[10.844, 0.0, 0.0], [-5.422, 9.391, 0.0], [0.0, 0.0, 28.0]], "adsorbate": ["Si 0.00 0.00 2.30", "H 0.00 0.00 3.78", "Cl -1.18 2.04 2.44", "Cl -1.18 -2.03 2.44", "Cl 2.35 0.01 2.44"], "nearest_atoms_of_the_slab": ["Ir 0.00 0.00 0.00", "Ir -1.35 2.35 0.03", "Ir 2.72 0.00 0.03", "Ir -1.35 -2.35 0.03", "Ir 1.38 2.38 -0.06", "Ir -2.75 0.01 -0.07", "Ir 1.37 -2.38 -0.07", "Ir -4.08 -2.35 -0.05", "Ir -4.09 2.35 -0.05", "Ir 4.07 2.36 -0.05", "Ir 0.00 4.71 -0.05", "Ir 0.01 -4.71 -0.05", "Ir 4.08 -2.36 -0.05"]}}, "orbital_levels_from_the_vacuum_eV": {"about": "An empty level within 1.2 eV of the vacuum is left out.", "r²SCAN+rVV10": {"free_adsorbate": {"highest_filled": -8.33}}}, "runs_below": "They are those on the slab with its adsorbate, and any that ran out of memory. The references' had like inputs, and are left out with their warnings. The first steps were stopped after six on purpose, which the DFT code can call a failure.", "run_times": ["relaxations with a learned potential, and not DFT (69 atoms): 12 s on one shared H100.", "search for poses with the learned potential PET-MAD-S 1.6.0 and D3 (69 atoms): 694 s on 16 vCPUs (AMD EPYC).", "r²SCAN+rVV10 first steps from several poses in the DFT code, 3 runs (69 atoms): 589 to 2,044 s each on 8 vCPUs (AMD EPYC, Intel Xeon).", "r²SCAN+rVV10 relaxation, 5 runs (69 atoms): 102 to 500 s each on 8 vCPUs (AMD EPYC, Intel Xeon).", "r²SCAN+rVV10 forces at displaced structures, for vibrations, in the DFT code, 2 runs (69 atoms): 3,324 to 3,729 s each on 8 vCPUs (AMD EPYC).", "r²SCAN+rVV10 single point, 4 runs (69 atoms): 402 to 1,291 s each on 8 vCPUs (AMD EPYC, Intel Xeon).", "rev-vdW-DF2 relaxation, 2 runs (69 atoms): 164 to 291 s each on 8 vCPUs (AMD EPYC).", "rev-vdW-DF2 single point, 2 runs (69 atoms): 87 to 106 s each on 8 vCPUs (AMD EPYC).", "vdW-DF2 relaxation, 2 runs (69 atoms): 258 to 397 s each on 8 vCPUs (AMD EPYC).", "vdW-DF2 single point, 2 runs (69 atoms): 115 to 185 s each on 8 vCPUs (AMD EPYC, Intel Xeon)."]}